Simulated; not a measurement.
{"material": "amorphous Ti₆₉Ge₂₁Hf₁₀ oxide", "family": "optical oxide films and glasses", "design": {"base": "Ti", "second": "Hf", "second_percent": 10, "third": "Ge", "third_percent": 21, "fourth": null, "fourth_percent": 0}, "nominal_atomic_percent": {"Ge": 7.0, "Hf": 3.33, "O": 66.67, "Ti": 23.0}, "method": "One cell of this glass, which learned potentials quenched from the melt and DFT then relaxed. One cell's values scatter about the glass's. Springs kept the hot anions from pairing. So fast a quench leaves more disorder than a real glass has, and the composition may really crystallise or unmix. VASP then calculated the cells in r²SCAN+rVV10 at one k-point, without spin. A cell counts as relaxed if no force is over 0.15 eV/Å. A learned potential proposes how the ions follow a strain or a field, and directions in which it slides are pinned. That can leave one cell's modulus a fifth too high. The moduli are Voigt's averages, an upper bound. Neighbours are counted within 1.32 times the cation's usual distance to its three nearest anions, and their means are over the cations. The mean bond length averages each kind of bond's median. The formation energy is from the elements' crystals and molecules, whose runs had their own cutoff and k-meshes, with no correction. The electrons' responses are plain r²SCAN's. The spectrum is of independent electrons on a finer mesh, with the empty bands raised by HSE06's shift. Tauc's line is fitted where α is 30,000 to 200,000 per cm, and no gap is given where it ends well below the cells' lowest transitions. The index is at 633 nm, from ε∞ in a finite field, with that spectrum's dispersion.", "check_against_measurements": {"summary": "Against measurements on dense films and bulk glasses of oxides and oxynitrides, this method's mean error, and its root-mean-square error in a change, were: density 1% low and 5% (45 cases); Young's modulus 18% low and 21% (29 cases); index 1% high and 3% (34 cases); dielectric constant κ 3% low and 37% (76 cases); Tauc gap 13% low and 23% (31 cases, and 1 with no value). Over amorphous materials of all sorts, they were 1% high and 2% for 50 bond lengths, and 1% high and 13% for 53 coordination numbers. No formation energy or thermal conductivity was compared.", "properties": {"density": {"bar": "met", "least_change_taken_as_resolved": "12%"}, "Young's modulus": {"bar": "missed, with an error in a change of 21% (23% among films), against a bar of 11% and 64% for predicting no change", "least_change_taken_as_resolved": "26%"}, "refractive index": {"bar": "missed, with an error in a change of 4.1% among films, against a bar of 3.5% and 19% for predicting no change", "least_change_taken_as_resolved": "7%"}, "dielectric constant κ": {"bar": "missed, with an error in a change of 37% (45% among films), against a bar of 15% and 90% for predicting no change", "least_change_taken_as_resolved": "57%"}, "Tauc gap": {"bar": "missed, with an error in a change of 23%, against a bar of 9% and 39% for predicting no change", "least_change_taken_as_resolved": "26%"}, "mean bond length": {"bar": "missed, with an error in a change of 2.7% among films, against a bar of 2% and 22% for predicting no change", "least_change_taken_as_resolved": "4%"}, "mean coordination number": {"bar": "missed, with an error in a change of 13% (15% among films), against a bar of 10% and 69% for predicting no change", "least_change_taken_as_resolved": "17%"}}}, "atoms_in_the_cell": {"Ge": 7, "Hf": 4, "O": 68, "Ti": 23}, "density_g_per_cm3": 4.621, "youngs_modulus_gpa": 96.172, "mean_coordination": 5.294, "mean_bond_length_angstrom": 1.907, "formation_energy_ev_per_atom": -3.013, "static_dielectric_constant": 19.901, "refractive_index": 2.201, "tauc_gap_ev": 4.191, "bulk_modulus_gpa": 79.333, "shear_modulus_gpa": 37.048, "electronic_dielectric_constant": 4.611, "hse06_gap_between_levels_at_gamma_ev": 4.365, "failures": [], "structure_from_the_learned_potential": {"cubic_cell_side_angstrom": 10.707, "positions_angstrom": {"Ge": [[5.161, 2.631, 10.518], [1.508, 2.647, 3.783], [5.158, 5.713, 4.866], [7.399, 5.699, 6.694], [6.817, 8.082, 3.859], [6.802, 0.556, 6.944], [10.401, 4.462, 5.932]], "Hf": [[6.766, 8.192, 9.137], [4.071, 9.392, 7.377], [9.462, 10.702, 8.949], [0.603, 3.007, 0.172]], "O": [[8.994, 9.245, 7.617], [5.494, 10.358, 0.726], [8.117, 6.579, 9.876], [10.539, 7.408, 9.198], [10.574, 0.509, 7.06], [6.202, 9.77, 7.67], [3.335, 6.02, 4.876], [6.174, 7.881, 0.405], [2.97, 7.863, 6.887], [10.311, 7.412, 1.017], [7.386, 4.255, 7.802], [4.885, 5.232, 2.962], [4.19, 1.414, 9.797], [7.974, 9.771, 10.091], [9.06, 5.089, 1.625], [2.28, 5.88, 2.244], [9.778, 2.591, 1.391], [2.832, 9.978, 0.225], [9.734, 6.902, 3.584], [6.921, 2.698, 10.305], [4.247, 7.862, 1.961], [8.81, 4.164, 10.015], [4.553, 9.987, 5.496], [4.732, 2.94, 1.514], [5.06, 3.976, 9.38], [3.502, 10.4, 2.798], [9.282, 5.707, 6.766], [5.44, 1.613, 6.836], [4.698, 8.669, 9.237], [3.758, 3.79, 6.968], [2.642, 1.533, 6.021], [0.816, 9.342, 1.748], [1.212, 1.008, 3.335], [7.335, 3.509, 2.879], [2.684, 10.531, 8.095], [10.228, 9.764, 4.224], [1.081, 5.487, 6.164], [8.644, 9.19, 2.078], [5.238, 7.517, 4.458], [1.657, 1.359, 0.645], [7.188, 5.713, 4.923], [6.372, 9.634, 3.108], [10.153, 3.29, 7.327], [4.098, 5.655, 0.551], [1.848, 7.945, 4.09], [8.027, 8.449, 5.047], [7.89, 0.339, 5.599], [0.548, 5.063, 10.4], [7.626, 7.271, 7.469], [7.135, 6.822, 2.673], [5.475, 5.881, 6.653], [2.835, 5.697, 8.645], [1.258, 3.558, 2.286], [5.329, 1.587, 4.064], [0.715, 2.955, 5.331], [5.394, 3.892, 4.976], [7.943, 1.307, 8.089], [1.538, 2.162, 8.827], [2.264, 7.536, 10.573], [5.802, 6.256, 9.026], [9.467, 4.346, 4.468], [3.21, 3.174, 3.795], [2.571, 3.815, 0.26], [7.637, 1.184, 1.505], [0.105, 8.025, 6.321], [0.431, 10.063, 9.758], [9.852, 1.91, 9.608], [6.626, 4.961, 0.784]], "Ti": [[3.182, 7.049, 3.297], [4.193, 2.502, 5.806], [5.604, 6.389, 1.378], [4.415, 8.991, 0.399], [6.916, 4.949, 9.7], [1.748, 7.141, 5.796], [2.424, 5.714, 10.372], [1.931, 0.063, 1.963], [3.109, 4.252, 2.0], [0.758, 8.478, 10.638], [9.678, 7.448, 7.6], [1.075, 1.813, 7.013], [8.62, 5.538, 3.384], [9.635, 6.001, 0.076], [9.204, 9.735, 5.658], [4.912, 10.533, 3.868], [10.102, 8.554, 2.807], [5.623, 3.234, 3.234], [2.525, 0.72, 9.66], [4.408, 5.089, 8.065], [8.14, 3.102, 1.175], [7.309, 10.221, 1.215], [8.764, 2.976, 8.526]]}}, "structure_relaxed_by_dft": {"cubic_cell_side_angstrom": 10.702, "positions_angstrom": {"Ge": [[5.165, 2.623, 10.496], [1.503, 2.645, 3.784], [5.164, 5.699, 4.849], [7.396, 5.707, 6.683], [6.82, 8.076, 3.847], [6.788, 0.554, 6.929], [10.391, 4.452, 5.945]], "Hf": [[6.77, 8.193, 9.136], [4.071, 9.386, 7.39], [9.459, 10.695, 8.942], [0.624, 2.995, 0.154]], "O": [[8.984, 9.247, 7.606], [5.495, 10.372, 0.725], [8.108, 6.58, 9.865], [10.535, 7.395, 9.193], [10.574, 0.508, 7.07], [6.201, 9.765, 7.676], [3.332, 6.019, 4.866], [6.162, 7.877, 0.403], [2.991, 7.842, 6.893], [10.281, 7.427, 1.009], [7.394, 4.257, 7.795], [4.91, 5.204, 2.961], [4.184, 1.404, 9.783], [7.98, 9.762, 10.092], [9.072, 5.106, 1.615], [2.295, 5.881, 2.267], [9.783, 2.598, 1.377], [2.828, 9.964, 0.226], [9.728, 6.897, 3.591], [6.933, 2.718, 10.26], [4.253, 7.843, 1.957], [8.799, 4.177, 10.015], [4.567, 9.986, 5.512], [4.753, 2.941, 1.504], [5.055, 3.989, 9.373], [3.502, 10.344, 2.791], [9.28, 5.72, 6.757], [5.43, 1.622, 6.827], [4.694, 8.677, 9.244], [3.741, 3.802, 6.961], [2.627, 1.538, 6.023], [0.805, 9.333, 1.75], [1.23, 0.996, 3.343], [7.346, 3.53, 2.862], [2.669, 10.523, 8.088], [10.243, 9.747, 4.23], [1.089, 5.475, 6.171], [8.628, 9.199, 2.099], [5.234, 7.503, 4.431], [1.658, 1.349, 0.654], [7.186, 5.721, 4.905], [6.358, 9.627, 3.096], [10.142, 3.287, 7.349], [4.101, 5.649, 0.559], [1.827, 7.943, 4.105], [8.023, 8.45, 5.049], [7.891, 0.354, 5.581], [0.552, 5.048, 10.397], [7.613, 7.282, 7.464], [7.145, 6.816, 2.654], [5.474, 5.879, 6.64], [2.836, 5.715, 8.651], [1.266, 3.547, 2.273], [5.308, 1.577, 4.052], [0.706, 2.955, 5.335], [5.397, 3.876, 4.972], [7.944, 1.292, 8.076], [1.524, 2.163, 8.849], [2.258, 7.527, 10.605], [5.796, 6.264, 9.018], [9.457, 4.342, 4.472], [3.208, 3.187, 3.807], [2.583, 3.814, 0.265], [7.623, 1.203, 1.488], [0.122, 8.019, 6.331], [0.436, 10.073, 9.771], [9.825, 1.908, 9.613], [6.632, 4.956, 0.774]], "Ti": [[3.18, 7.074, 3.319], [4.178, 2.509, 5.798], [5.609, 6.376, 1.379], [4.42, 8.988, 0.418], [6.906, 4.945, 9.684], [1.754, 7.128, 5.807], [2.424, 5.706, 10.378], [1.93, 0.048, 1.968], [3.107, 4.256, 2.01], [0.752, 8.469, 10.636], [9.675, 7.453, 7.59], [1.069, 1.82, 7.028], [8.616, 5.525, 3.375], [9.631, 6.0, 0.057], [9.193, 9.74, 5.65], [4.907, 10.517, 3.871], [10.091, 8.546, 2.816], [5.641, 3.215, 3.225], [2.514, 0.698, 9.662], [4.401, 5.101, 8.048], [8.155, 3.12, 1.155], [7.307, 10.227, 1.213], [8.734, 2.963, 8.536]]}}, "run_times": ["melt and quench on the learned potential PET-MAD-S 1.6 (with VASP's single points, to correct its pressure), 6 runs (99 to 102 atoms): 3,142 to 4,383 s each on 4 vCPUs (Intel Xeon).", "r²SCAN+rVV10 relaxation in VASP, 6 runs (99 to 102 atoms): 498 to 2,288 s each on 16 vCPUs (AMD EPYC, Intel Xeon).", "r²SCAN response to a field in VASP, 4 runs (99 to 102 atoms): 1,381 to 3,530 s each on 16 vCPUs (AMD EPYC, Intel Xeon).", "r²SCAN+rVV10 force constants in VASP, 4 runs (99 to 102 atoms): 928 to 1,408 s each on 16 vCPUs (AMD EPYC, Intel Xeon).", "r²SCAN+rVV10 elastic constants in VASP, 6 runs (99 to 102 atoms): 1,984 to 3,178 s each on 16 vCPUs (AMD EPYC, Intel Xeon).", "HSE06 levels in VASP, 4 runs (99 to 102 atoms): 222 to 483 s each on 16 vCPUs (AMD EPYC, Intel Xeon).", "r²SCAN optical spectrum in VASP, 4 runs (99 to 102 atoms): 877 to 1,246 s each on 16 vCPUs (AMD EPYC)."]}